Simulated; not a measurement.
{"series": "exchange with a surface group, as the crystal changes (reaction: AsH₃(g) + CH₃* → AsH₂* + CH₄(g); face: (110); cover of the other sites: none; other atom's group: H)", "what_changes": "the crystal", "about": "These values are gathered from the members' own records, and the series may have further members that aren't given here. A pair of members is compared in the methods that have both. The methods disagree on it if two put it in opposite orders, each by more than any stated margin, and it's otherwise too close to tell if one is within that margin. Signs are counted likewise. A percentage is null where the mean size is within the margin. Agreement between methods doesn't show that they're right.", "quantities": [{"quantity": "the barrier from the lowest earlier minimum on the surface to the saddle, in eV", "methods_and_checks": ["Plane-wave PAW DFT on slabs in the DFT code, with no zero-point terms. A learned potential proposed the structures, r²SCAN+rVV10 converged them, and any other method is a single point on those. This sort of step hasn't been checked against measurements. Where 17 of our saddles' energies from the gas were set against experiments, mostly for small molecules on silicon and metals, r²SCAN+rVV10 was off by 0.38 eV on average (70% of their mean size), and too low in 16. On the same structures the error was 0.30 eV (55%) in rev-vdW-DF2, 0.28 eV (51%) in RPBE. RPBE has no dispersion term, so can put a state that dispersion binds, as it does a large adsorbed molecule, far too high. The methods' agreement is therefore also counted without it."], "members": [{"member": "AlAs, at a surface Al atom", "r²SCAN+rVV10": 0.89, "HSE06-D3(BJ)": 0.93, "rev-vdW-DF2": 0.89, "RPBE": 0.99, "ωB97M-V": 1.15}, {"member": "AlSb, at a surface Al atom", "r²SCAN+rVV10": 0.99, "HSE06-D3(BJ)": 1.03, "rev-vdW-DF2": 0.97, "RPBE": 1.09, "ωB97M-V": 1.24}, {"member": "GaAs, at a surface Ga atom", "r²SCAN+rVV10": 1.02, "HSE06-D3(BJ)": 1.06, "rev-vdW-DF2": 1.0, "RPBE": 1.1, "ωB97M-V": 1.27}, {"member": "GaSb, at a surface Ga atom", "r²SCAN+rVV10": 1.08, "HSE06-D3(BJ)": 1.12, "rev-vdW-DF2": 1.05, "RPBE": 1.16, "ωB97M-V": 1.34}, {"member": "InAs, at a surface In atom", "r²SCAN+rVV10": 0.88, "HSE06-D3(BJ)": 0.94, "rev-vdW-DF2": 0.89, "RPBE": 1.0, "ωB97M-V": 1.14}, {"member": "InP, at a surface In atom", "r²SCAN+rVV10": 0.86, "HSE06-D3(BJ)": 0.92, "rev-vdW-DF2": 0.87, "RPBE": 0.97, "ωB97M-V": 1.12}, {"member": "InSb, at a surface In atom", "r²SCAN+rVV10": 0.96, "HSE06-D3(BJ)": 1.02, "rev-vdW-DF2": 0.95, "RPBE": 1.07, "ωB97M-V": 1.25}], "agreement": {"margin": 0.03, "all methods but RPBE": {"on_each_member's_sign": {"agree": 7, "disagree": 0}, "on_each_pair's_order": {"agree": 15, "disagree": 0, "too_close_to_tell": 6}}, "all methods": {"on_each_member's_sign": {"agree": 7, "disagree": 0}, "on_each_pair's_order": {"agree": 15, "disagree": 0, "too_close_to_tell": 6}}, "HSE06-D3(BJ) against r²SCAN+rVV10": {"on_each_member's_sign": {"agree": 7, "disagree": 0}, "on_each_pair's_order": {"agree": 16, "disagree": 0, "too_close_to_tell": 5}, "mean_difference": 0.0486, "mean_absolute_difference_as_percent_of_the_mean_size": 5.1, "mean_absolute_difference_in_changes_between_members_as_percent_of_their_mean_size": 11.5}, "rev-vdW-DF2 against r²SCAN+rVV10": {"on_each_member's_sign": {"agree": 7, "disagree": 0}, "on_each_pair's_order": {"agree": 16, "disagree": 0, "too_close_to_tell": 5}, "mean_difference": -0.00857, "mean_absolute_difference_as_percent_of_the_mean_size": 1.5, "mean_absolute_difference_in_changes_between_members_as_percent_of_their_mean_size": 19.2}, "ωB97M-V against r²SCAN+rVV10": {"on_each_member's_sign": {"agree": 7, "disagree": 0}, "on_each_pair's_order": {"agree": 15, "disagree": 0, "too_close_to_tell": 6}, "mean_difference": 0.261, "mean_absolute_difference_as_percent_of_the_mean_size": 27.4, "mean_absolute_difference_in_changes_between_members_as_percent_of_their_mean_size": 13.5}, "RPBE against r²SCAN+rVV10": {"on_each_member's_sign": {"agree": 7, "disagree": 0}, "on_each_pair's_order": {"agree": 15, "disagree": 0, "too_close_to_tell": 6}, "mean_difference": 0.1, "mean_absolute_difference_as_percent_of_the_mean_size": 10.5, "mean_absolute_difference_in_changes_between_members_as_percent_of_their_mean_size": 18.3}}}, {"quantity": "the largest rise on the whole way from the reactants to the products, any desorption included, in eV", "methods_and_checks": ["Plane-wave PAW DFT on slabs in the DFT code, with no zero-point terms. A learned potential proposed the structures, r²SCAN+rVV10 converged them, and any other method is a single point on those. This sort of step hasn't been checked against measurements. Where 17 of our saddles' energies from the gas were set against experiments, mostly for small molecules on silicon and metals, r²SCAN+rVV10 was off by 0.38 eV on average (70% of their mean size), and too low in 16. On the same structures the error was 0.30 eV (55%) in rev-vdW-DF2, 0.28 eV (51%) in RPBE. RPBE has no dispersion term, so can put a state that dispersion binds, as it does a large adsorbed molecule, far too high. The methods' agreement is therefore also counted without it."], "members": [{"member": "AlAs, at a surface Al atom", "r²SCAN+rVV10": 0.89, "HSE06-D3(BJ)": 0.93, "rev-vdW-DF2": 0.89, "RPBE": 0.99, "ωB97M-V": 1.15}, {"member": "AlSb, at a surface Al atom", "r²SCAN+rVV10": 0.99, "HSE06-D3(BJ)": 1.03, "rev-vdW-DF2": 0.97, "RPBE": 1.09, "ωB97M-V": 1.24}, {"member": "GaAs, at a surface Ga atom", "r²SCAN+rVV10": 1.02, "HSE06-D3(BJ)": 1.06, "rev-vdW-DF2": 1.0, "RPBE": 1.1, "ωB97M-V": 1.27}, {"member": "GaSb, at a surface Ga atom", "r²SCAN+rVV10": 1.08, "HSE06-D3(BJ)": 1.12, "rev-vdW-DF2": 1.05, "RPBE": 1.16, "ωB97M-V": 1.34}, {"member": "InAs, at a surface In atom", "r²SCAN+rVV10": 0.88, "HSE06-D3(BJ)": 0.94, "rev-vdW-DF2": 0.89, "RPBE": 1.0, "ωB97M-V": 1.14}, {"member": "InP, at a surface In atom", "r²SCAN+rVV10": 0.86, "HSE06-D3(BJ)": 0.92, "rev-vdW-DF2": 0.87, "RPBE": 0.97, "ωB97M-V": 1.12}, {"member": "InSb, at a surface In atom", "r²SCAN+rVV10": 0.96, "HSE06-D3(BJ)": 1.02, "rev-vdW-DF2": 0.95, "RPBE": 1.07, "ωB97M-V": 1.25}], "agreement": {"margin": 0.03, "all methods but RPBE": {"on_each_member's_sign": {"agree": 7, "disagree": 0}, "on_each_pair's_order": {"agree": 15, "disagree": 0, "too_close_to_tell": 6}}, "all methods": {"on_each_member's_sign": {"agree": 7, "disagree": 0}, "on_each_pair's_order": {"agree": 15, "disagree": 0, "too_close_to_tell": 6}}, "HSE06-D3(BJ) against r²SCAN+rVV10": {"on_each_member's_sign": {"agree": 7, "disagree": 0}, "on_each_pair's_order": {"agree": 16, "disagree": 0, "too_close_to_tell": 5}, "mean_difference": 0.0486, "mean_absolute_difference_as_percent_of_the_mean_size": 5.1, "mean_absolute_difference_in_changes_between_members_as_percent_of_their_mean_size": 11.5}, "rev-vdW-DF2 against r²SCAN+rVV10": {"on_each_member's_sign": {"agree": 7, "disagree": 0}, "on_each_pair's_order": {"agree": 16, "disagree": 0, "too_close_to_tell": 5}, "mean_difference": -0.00857, "mean_absolute_difference_as_percent_of_the_mean_size": 1.5, "mean_absolute_difference_in_changes_between_members_as_percent_of_their_mean_size": 19.2}, "ωB97M-V against r²SCAN+rVV10": {"on_each_member's_sign": {"agree": 7, "disagree": 0}, "on_each_pair's_order": {"agree": 15, "disagree": 0, "too_close_to_tell": 6}, "mean_difference": 0.261, "mean_absolute_difference_as_percent_of_the_mean_size": 27.4, "mean_absolute_difference_in_changes_between_members_as_percent_of_their_mean_size": 13.5}, "RPBE against r²SCAN+rVV10": {"on_each_member's_sign": {"agree": 7, "disagree": 0}, "on_each_pair's_order": {"agree": 15, "disagree": 0, "too_close_to_tell": 6}, "mean_difference": 0.1, "mean_absolute_difference_as_percent_of_the_mean_size": 10.5, "mean_absolute_difference_in_changes_between_members_as_percent_of_their_mean_size": 18.3}}}, {"quantity": "the saddle's energy from the gas, in eV", "methods_and_checks": ["Plane-wave PAW DFT on slabs in the DFT code, with no zero-point terms. A learned potential proposed the structures, r²SCAN+rVV10 converged them, and any other method is a single point on those. This sort of step hasn't been checked against measurements. Where 17 of our saddles' energies from the gas were set against experiments, mostly for small molecules on silicon and metals, r²SCAN+rVV10 was off by 0.38 eV on average (70% of their mean size), and too low in 16. On the same structures the error was 0.30 eV (55%) in rev-vdW-DF2, 0.28 eV (51%) in RPBE. RPBE has no dispersion term, so can put a state that dispersion binds, as it does a large adsorbed molecule, far too high. The methods' agreement is therefore also counted without it."], "members": [{"member": "AlAs, at a surface Al atom", "r²SCAN+rVV10": -0.01, "HSE06-D3(BJ)": -0.17, "rev-vdW-DF2": 0.15, "RPBE": 0.74, "ωB97M-V": 0.23}, {"member": "AlSb, at a surface Al atom", "r²SCAN+rVV10": 0.11, "HSE06-D3(BJ)": -0.07, "rev-vdW-DF2": 0.26, "RPBE": 0.82, "ωB97M-V": 0.33}, {"member": "GaAs, at a surface Ga atom", "r²SCAN+rVV10": 0.31, "HSE06-D3(BJ)": 0.15, "rev-vdW-DF2": 0.47, "RPBE": 1.08, "ωB97M-V": 0.54}, {"member": "GaSb, at a surface Ga atom", "r²SCAN+rVV10": 0.39, "HSE06-D3(BJ)": 0.22, "rev-vdW-DF2": 0.54, "RPBE": 1.13, "ωB97M-V": 0.61}, {"member": "InAs, at a surface In atom", "r²SCAN+rVV10": 0.24, "HSE06-D3(BJ)": 0.12, "rev-vdW-DF2": 0.4, "RPBE": 0.98, "ωB97M-V": 0.46}, {"member": "InP, at a surface In atom", "r²SCAN+rVV10": 0.16, "HSE06-D3(BJ)": 0.05, "rev-vdW-DF2": 0.31, "RPBE": 0.9, "ωB97M-V": 0.38}, {"member": "InSb, at a surface In atom", "r²SCAN+rVV10": 0.38, "HSE06-D3(BJ)": 0.27, "rev-vdW-DF2": 0.5, "RPBE": 1.06, "ωB97M-V": 0.62}], "agreement": {"margin": 0.03, "all methods but RPBE": {"on_each_member's_sign": {"agree": 5, "disagree": 2}, "on_each_pair's_order": {"agree": 18, "disagree": 1, "too_close_to_tell": 2}}, "all methods": {"on_each_member's_sign": {"agree": 5, "disagree": 2}, "on_each_pair's_order": {"agree": 18, "disagree": 1, "too_close_to_tell": 2}}, "HSE06-D3(BJ) against r²SCAN+rVV10": {"on_each_member's_sign": {"agree": 5, "disagree": 1, "too_close_to_tell": 1}, "on_each_pair's_order": {"agree": 19, "disagree": 0, "too_close_to_tell": 2}, "mean_difference": -0.144, "mean_absolute_difference_as_percent_of_the_mean_size": 63.1, "mean_absolute_difference_in_changes_between_members_as_percent_of_their_mean_size": 19.6}, "rev-vdW-DF2 against r²SCAN+rVV10": {"on_each_member's_sign": {"agree": 6, "disagree": 0, "too_close_to_tell": 1}, "on_each_pair's_order": {"agree": 19, "disagree": 0, "too_close_to_tell": 2}, "mean_difference": 0.15, "mean_absolute_difference_as_percent_of_the_mean_size": 65.6, "mean_absolute_difference_in_changes_between_members_as_percent_of_their_mean_size": 7.9}, "ωB97M-V against r²SCAN+rVV10": {"on_each_member's_sign": {"agree": 6, "disagree": 0, "too_close_to_tell": 1}, "on_each_pair's_order": {"agree": 20, "disagree": 0, "too_close_to_tell": 1}, "mean_difference": 0.227, "mean_absolute_difference_as_percent_of_the_mean_size": 99.4, "mean_absolute_difference_in_changes_between_members_as_percent_of_their_mean_size": 5.8}, "RPBE against r²SCAN+rVV10": {"on_each_member's_sign": {"agree": 6, "disagree": 0, "too_close_to_tell": 1}, "on_each_pair's_order": {"agree": 19, "disagree": 0, "too_close_to_tell": 2}, "mean_difference": 0.733, "mean_absolute_difference_as_percent_of_the_mean_size": 320.6, "mean_absolute_difference_in_changes_between_members_as_percent_of_their_mean_size": 18.5}}}, {"quantity": "the adsorption energy, in eV", "methods_and_checks": ["Plane-wave PAW DFT on slabs in the DFT code, with no zero-point terms. A learned potential proposed the structures, r²SCAN+rVV10 converged them, and any other method is a single point on those. This sort of step hasn't been checked against measurements. Where 17 of our saddles' energies from the gas were set against experiments, mostly for small molecules on silicon and metals, r²SCAN+rVV10 was off by 0.38 eV on average (70% of their mean size), and too low in 16. On the same structures the error was 0.30 eV (55%) in rev-vdW-DF2, 0.28 eV (51%) in RPBE. RPBE has no dispersion term, so can put a state that dispersion binds, as it does a large adsorbed molecule, far too high. The methods' agreement is therefore also counted without it."], "members": [{"member": "AlAs, at a surface Al atom", "r²SCAN+rVV10": -0.9, "HSE06-D3(BJ)": -1.11, "rev-vdW-DF2": -0.74, "RPBE": -0.25, "ωB97M-V": -0.92}, {"member": "AlSb, at a surface Al atom", "r²SCAN+rVV10": -0.88, "HSE06-D3(BJ)": -1.1, "rev-vdW-DF2": -0.72, "RPBE": -0.27, "ωB97M-V": -0.91}, {"member": "GaAs, at a surface Ga atom", "r²SCAN+rVV10": -0.71, "HSE06-D3(BJ)": -0.9, "rev-vdW-DF2": -0.53, "RPBE": -0.02, "ωB97M-V": -0.73}, {"member": "GaSb, at a surface Ga atom", "r²SCAN+rVV10": -0.68, "HSE06-D3(BJ)": -0.9, "rev-vdW-DF2": -0.51, "RPBE": -0.03, "ωB97M-V": -0.73}, {"member": "InAs, at a surface In atom", "r²SCAN+rVV10": -0.64, "HSE06-D3(BJ)": -0.82, "rev-vdW-DF2": -0.49, "RPBE": -0.03, "ωB97M-V": -0.68}, {"member": "InP, at a surface In atom", "r²SCAN+rVV10": -0.7, "HSE06-D3(BJ)": -0.87, "rev-vdW-DF2": -0.56, "RPBE": -0.07, "ωB97M-V": -0.74}, {"member": "InSb, at a surface In atom", "r²SCAN+rVV10": -0.58, "HSE06-D3(BJ)": -0.76, "rev-vdW-DF2": -0.45, "RPBE": -0.01, "ωB97M-V": -0.63}], "agreement": {"margin": 0.03, "all methods but RPBE": {"on_each_member's_sign": {"agree": 7, "disagree": 0}, "on_each_pair's_order": {"agree": 16, "disagree": 0, "too_close_to_tell": 5}}, "all methods": {"on_each_member's_sign": {"agree": 3, "disagree": 0, "too_close_to_tell": 4}, "on_each_pair's_order": {"agree": 12, "disagree": 0, "too_close_to_tell": 9}}, "HSE06-D3(BJ) against r²SCAN+rVV10": {"on_each_member's_sign": {"agree": 7, "disagree": 0}, "on_each_pair's_order": {"agree": 17, "disagree": 0, "too_close_to_tell": 4}, "mean_difference": -0.196, "mean_absolute_difference_as_percent_of_the_mean_size": 26.9, "mean_absolute_difference_in_changes_between_members_as_percent_of_their_mean_size": 17.7}, "rev-vdW-DF2 against r²SCAN+rVV10": {"on_each_member's_sign": {"agree": 7, "disagree": 0}, "on_each_pair's_order": {"agree": 16, "disagree": 0, "too_close_to_tell": 5}, "mean_difference": 0.156, "mean_absolute_difference_as_percent_of_the_mean_size": 21.4, "mean_absolute_difference_in_changes_between_members_as_percent_of_their_mean_size": 15.0}, "ωB97M-V against r²SCAN+rVV10": {"on_each_member's_sign": {"agree": 7, "disagree": 0}, "on_each_pair's_order": {"agree": 17, "disagree": 0, "too_close_to_tell": 4}, "mean_difference": -0.0357, "mean_absolute_difference_as_percent_of_the_mean_size": 4.9, "mean_absolute_difference_in_changes_between_members_as_percent_of_their_mean_size": 10.9}, "RPBE against r²SCAN+rVV10": {"on_each_member's_sign": {"agree": 3, "disagree": 0, "too_close_to_tell": 4}, "on_each_pair's_order": {"agree": 12, "disagree": 0, "too_close_to_tell": 9}, "mean_difference": 0.63, "mean_absolute_difference_as_percent_of_the_mean_size": 86.6, "mean_absolute_difference_in_changes_between_members_as_percent_of_their_mean_size": 32.7}}}, {"quantity": "the reaction energy, in eV", "methods_and_checks": ["Plane-wave PAW DFT on slabs in the DFT code, with no zero-point terms. A learned potential proposed the structures, r²SCAN+rVV10 converged them, and any other method is a single point on those. This sort of step hasn't been checked against measurements. Where 17 of our saddles' energies from the gas were set against experiments, mostly for small molecules on silicon and metals, r²SCAN+rVV10 was off by 0.38 eV on average (70% of their mean size), and too low in 16. On the same structures the error was 0.30 eV (55%) in rev-vdW-DF2, 0.28 eV (51%) in RPBE. RPBE has no dispersion term, so can put a state that dispersion binds, as it does a large adsorbed molecule, far too high. The methods' agreement is therefore also counted without it."], "members": [{"member": "AlAs, at a surface Al atom", "r²SCAN+rVV10": -0.76, "HSE06-D3(BJ)": -0.89, "rev-vdW-DF2": -0.74, "RPBE": -0.7, "ωB97M-V": -0.73}, {"member": "AlSb, at a surface Al atom", "r²SCAN+rVV10": -0.8, "HSE06-D3(BJ)": -0.93, "rev-vdW-DF2": -0.77, "RPBE": -0.73, "ωB97M-V": -0.75}, {"member": "GaAs, at a surface Ga atom", "r²SCAN+rVV10": -0.91, "HSE06-D3(BJ)": -1.02, "rev-vdW-DF2": -0.9, "RPBE": -0.84, "ωB97M-V": -0.87}, {"member": "GaSb, at a surface Ga atom", "r²SCAN+rVV10": -0.95, "HSE06-D3(BJ)": -1.07, "rev-vdW-DF2": -0.93, "RPBE": -0.87, "ωB97M-V": -0.9}, {"member": "InAs, at a surface In atom", "r²SCAN+rVV10": -1.14, "HSE06-D3(BJ)": -1.25, "rev-vdW-DF2": -1.11, "RPBE": -1.04, "ωB97M-V": -1.1}, {"member": "InP, at a surface In atom", "r²SCAN+rVV10": -1.12, "HSE06-D3(BJ)": -1.23, "rev-vdW-DF2": -1.09, "RPBE": -1.01, "ωB97M-V": -1.08}, {"member": "InSb, at a surface In atom", "r²SCAN+rVV10": -1.17, "HSE06-D3(BJ)": -1.27, "rev-vdW-DF2": -1.14, "RPBE": -1.07, "ωB97M-V": -1.11}], "agreement": {"margin": 0.03, "all methods but RPBE": {"on_each_member's_sign": {"agree": 7, "disagree": 0}, "on_each_pair's_order": {"agree": 16, "disagree": 0, "too_close_to_tell": 5}}, "all methods": {"on_each_member's_sign": {"agree": 7, "disagree": 0}, "on_each_pair's_order": {"agree": 16, "disagree": 0, "too_close_to_tell": 5}}, "HSE06-D3(BJ) against r²SCAN+rVV10": {"on_each_member's_sign": {"agree": 7, "disagree": 0}, "on_each_pair's_order": {"agree": 19, "disagree": 0, "too_close_to_tell": 2}, "mean_difference": -0.116, "mean_absolute_difference_as_percent_of_the_mean_size": 11.8, "mean_absolute_difference_in_changes_between_members_as_percent_of_their_mean_size": 6.6}, "rev-vdW-DF2 against r²SCAN+rVV10": {"on_each_member's_sign": {"agree": 7, "disagree": 0}, "on_each_pair's_order": {"agree": 17, "disagree": 0, "too_close_to_tell": 4}, "mean_difference": 0.0243, "mean_absolute_difference_as_percent_of_the_mean_size": 2.5, "mean_absolute_difference_in_changes_between_members_as_percent_of_their_mean_size": 4.2}, "ωB97M-V against r²SCAN+rVV10": {"on_each_member's_sign": {"agree": 7, "disagree": 0}, "on_each_pair's_order": {"agree": 16, "disagree": 0, "too_close_to_tell": 5}, "mean_difference": 0.0443, "mean_absolute_difference_as_percent_of_the_mean_size": 4.5, "mean_absolute_difference_in_changes_between_members_as_percent_of_their_mean_size": 5.7}, "RPBE against r²SCAN+rVV10": {"on_each_member's_sign": {"agree": 7, "disagree": 0}, "on_each_pair's_order": {"agree": 17, "disagree": 0, "too_close_to_tell": 4}, "mean_difference": 0.0843, "mean_absolute_difference_as_percent_of_the_mean_size": 8.6, "mean_absolute_difference_in_changes_between_members_as_percent_of_their_mean_size": 11.3}}}]}